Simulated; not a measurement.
{"material": "amorphous Ta₂O₅", "defect": "Ce in place of Ta", "method": "These results are calculated by density functional theory, in the hybrid HSE06 unless a key names another functional. The film is modelled by 6 periodic cells, with no surface, which were chosen from 8 for a low energy and a wide gap. First the learned potential PET-MAD-S 1.6 quenched them from the melt at about 70 K/ps, with springs to keep hot anions from pairing. r²SCAN then aged each by keeping whichever of over 100 local disturbances lowered it, and r²SCAN+rVV10 relaxed it to zero stress. Plain r²SCAN then relaxed its atoms once more. Each site is a random Ta atom of a cell. The film only relaxes about the defect, and isn't melted or annealed with it, so an impurity that was there during growth may be bonded otherwise. Our plane-wave PAW DFT code relaxed each charge at fixed volume and spin, first in r²SCAN (500 eV) from distorted starts and from the neighbouring charges' structures, and then in HSE06 (450 eV) from the best of those, at Γ. Spin–orbit coupling and zero-point motion are left out. Charged cells have Kumagai and Oba's correction, and vertical levels that of Gake et al., both in our own code, with the film's dielectric constants from perturbation theory in r²SCAN, at Γ in one to three of its cells.", "known_error": "In our tests, mostly on vacancies, H and main-group guests in oxides and nitrides, a site's thermodynamic level in HSE06 moved by 0.05 eV in VASP at the same structures (root mean square), by 0.2 in a cell four times as large, and by 0.2 with 60% more starts, which moved a mean of six sites by 0.1. Most hardly moved, and a few by 1 eV or more. Those starts moved HSE06's vertical levels by 0.4 eV, and formation energies in both HSE06 and r²SCAN by 0.2, apart from two sites in Si₃N₄. Where we compared them, HSE06's gaps of such cells lay from about 1.5 eV under measured ones (SiO₂ and AlN) to about 1 over (Nb₂O₅), so whether a level near an edge is in a real film's gap isn't settled.", "check_against_measurements": "In HSE06, eleven vertical levels in amorphous oxides were 0.9 eV from measured absorption, photoemission and detrapping energies (root mean square), which misses our bar of 0.6, though an absorption also has the attraction that these leave out. The error in a change was 1.2 eV, against 2.1 for predicting none. HSE06's thermodynamic levels in two silicate glasses failed against redox potentials in melts: under 80% of pairs were in order, and changes were worse than predicting none. A melt compensates each charge and these cells don't, and the errors follow the defect's charge, by about 1 eV for each unit.", "definitions": "A level is the Fermi level at which two relaxed charges are equal in energy, whatever barrier lies between them. A vertical level keeps the atoms of its first charge, and has no attraction between electron and hole. Each method's edges are its own highest filled and lowest empty levels of the same cell with nothing added. They can be tail states, and they and the film's own traps can lie on the miscoordinated atoms that a fast quench leaves. U is the level at which a charge gains an electron less that at which it loses one. It is given only at sites where every carrier is on or beside the defect, and the spin on the Ce changes in both steps with no bond between anions made or broken, so its mean needn't be the difference of the mean levels. A carrier counts as spread if under about half of it lies in a sphere of 15 atoms' volume. So small a cell can't hold a shallow, hydrogen-like state. A state with no unpaired electron is spin-restricted. Each method has its own state of each charge, which is the lowest that it found, except that one with a spread carrier has to be 0.7 eV lower to count, and one with a carrier trapped elsewhere 0.5 eV. Charges that weren't tried can be lower, as the film itself can trap further carriers. A bond is any contact within 0.45 Å of the covalent radii's sum that no third atom bridges at over 80°. Formation energies have the Fermi level at the method's own valence edge, and exchange atoms with fcc Ce and bcc Ta. They leave out what the glass itself gained, where undoing the defect shows a gain. If the Ce held all the change, its formal valence would be the charge plus 5. An atom's spin or share is that in its Voronoi cell.", "charges_tried": ["0", "−1", "−2"], "site": "1 of 6", "place_angstrom": [-0.04, 2.52, 2.77], "bonds_of_the_Ta_that_was_there_in_r2scan": "O at 1.89, O at 1.94, O at 2.01, O at 2.01, O at 2.03, O at 2.05 Å", "the_host_cells_atoms_by_number_of_bonds_in_r2scan": {"O": {"2": 53, "3": 22}, "Ta": {"5": 9, "6": 20, "7": 1}}, "structure_before_relaxing_made_from_the_r2scan_host": {"lattice_angstrom": [[11.413, -0.349, -0.217], [-0.349, 11.32, 0.13], [-0.217, 0.13, 11.125]], "positions_angstrom": {"O1": [8.39, 8.03, 9.64], "O2": [5.21, 3.06, 1.51], "O3": [7.69, 10.3, 8.72], "O4": [4.25, 1.83, 8.13], "O5": [6.27, 1.08, 4.28], "O6": [5.85, 6.81, 9.1], "O7": [4.13, 5.44, 6.31], "O8": [10.69, 1.02, 4.06], "O9": [8.63, 0.53, 6.04], "O10": [5.92, 9.08, 10.5], "O11": [3.2, 9.25, 10.87], "O12": [-0.06, 3.34, 7.17], "O13": [9.57, 10.36, 0.02], "O14": [6.86, 10.73, 1.04], "O15": [0.57, 10.47, 2.25], "O16": [1.5, 1.7, 1.94], "O17": [8.65, 8.27, 1.44], "O18": [6.28, 3.87, 9.94], "O19": [6.14, 5.51, 0.68], "O20": [3.11, 7.39, 8.04], "O21": [9.28, 5.94, 2.8], "O22": [1.87, -0.03, 10.65], "O23": [9.98, 3.54, 9.46], "O24": [7.25, 4.32, 3.04], "O25": [9.88, 3.52, 2.8], "O26": [8.43, 2.85, 4.96], "O27": [3.79, 1.83, 3.54], "O28": [4.26, 0.06, 5.82], "O29": [0.79, 9.4, 8.11], "O30": [2.76, 4.32, 2.14], "O31": [4.85, 0.27, 10.2], "O32": [7.99, 2.65, 7.74], "O33": [5.07, 8.6, 1.82], "O34": [8.62, 4.3, 0.26], "O35": [10.56, 4.83, 5.13], "O36": [10.38, 7.06, 7.51], "O37": [-0.1, 9.56, 10.89], "O38": [4.64, -0.11, 1.82], "O39": [7.36, 7.9, 7.12], "O40": [9.51, 7.58, 5.26], "O41": [2.03, 5.76, 4.74], "O42": [10.84, 8.05, 3.03], "O43": [1.51, 5.67, 7.2], "O44": [3.31, 2.27, -0.01], "O45": [3.38, 6.04, 10.67], "O46": [-0.06, 10.22, 5.11], "O47": [5.37, 9.81, 4.08], "O48": [7.79, 2.05, 1.37], "O49": [1.08, 4.5, 9.56], "O50": [0.58, 5.94, 2.25], "O51": [5.66, 3.14, 6.14], "O52": [4.26, 6.37, 3.05], "O53": [8.23, 5.36, 8.29], "O54": [10.3, 0.76, 1.53], "O55": [6.51, 0.71, 7.27], "O56": [1.75, 1.97, 8.68], "O57": [1.31, 8.18, 5.63], "O58": [0.87, 3.44, 4.14], "O59": [4.16, 7.89, 5.22], "O60": [0.0, 1.75, 10.65], "O61": [-0.08, 3.71, 1.16], "O62": [7.08, 7.5, 3.71], "O63": [2.76, 10.75, 8.67], "O64": [1.24, 7.51, 9.92], "O65": [10.34, 6.47, 0.13], "O66": [8.16, 1.45, 9.95], "O67": [2.15, 7.98, 2.87], "O68": [8.76, 9.84, 3.85], "O69": [7.89, 5.47, 5.55], "O70": [9.85, 9.88, 6.76], "O71": [5.2, 9.53, 7.87], "O72": [10.32, 0.97, 8.2], "O73": [2.59, 10.44, 4.03], "O74": [3.85, 4.58, 8.75], "O75": [2.52, 3.27, 6.22], "Ta76": [1.1, 9.34, 3.69], "Ta77": [3.37, 2.61, 1.91], "Ta78": [4.61, 0.02, 3.74], "Ta79": [1.64, 9.44, 9.86], "Ta80": [3.16, 1.22, 9.7], "Ta81": [8.88, 4.51, 4.22], "Ta82": [5.29, 7.96, 3.55], "Ta83": [5.01, 10.03, 0.52], "Ta84": [5.13, 5.49, 10.12], "Ta85": [-0.27, 8.85, 6.7], "Ta86": [9.63, 10.88, 5.09], "Ta87": [9.72, 8.22, -0.1], "Ta88": [4.08, 3.7, 7.03], "Ta89": [6.92, 3.82, 1.33], "Ta90": [2.92, 6.97, 6.23], "Ta91": [0.11, 2.85, 9.08], "Ta92": [0.8, 4.33, 5.88], "Ta93": [10.36, 4.92, 1.32], "Ta94": [4.39, 11.24, 7.65], "Ta95": [8.16, 3.8, 9.28], "Ta96": [2.38, 6.06, 2.94], "Ta97": [8.63, 6.63, 6.84], "Ta98": [8.56, 0.57, 0.56], "Ta99": [8.53, 0.69, 8.09], "Ta100": [6.61, 8.67, 8.83], "Ta101": [0.32, 0.05, 0.55], "Ta102": [9.0, 7.9, 3.32], "Ta103": [2.12, 6.02, 9.21], "Ta104": [7.01, 1.89, 5.72], "Ce105": [-0.04, 2.52, 2.77]}}, "gap_in_hse06_ev": 4.85, "gap_in_r2scan_ev": 3.75, "levels": [{"charges": "0/−1", "above_valence_edge_in_hse06_ev": 1.38, "below_conduction_edge_in_hse06_ev": 3.47, "above_valence_edge_in_r2scan_ev": 0.68, "notes_on_hse06": ["Here the spin changes on the atoms beside the Ce, and hardly on the Ce itself."]}, {"charges": "−1/−2", "above_valence_edge_in_hse06_ev": 3.39, "below_conduction_edge_in_hse06_ev": 1.46, "above_valence_edge_in_r2scan_ev": 2.93}], "vertical_levels": [{"from_charge": "0", "to_charge": "−1", "above_valence_edge_in_hse06_ev": 3.26, "below_conduction_edge_in_hse06_ev": 1.6}, {"from_charge": "−1", "to_charge": "−2", "above_valence_edge_in_hse06_ev": 4.66, "below_conduction_edge_in_hse06_ev": 0.2}, {"from_charge": "−2", "to_charge": "−1", "above_valence_edge_in_hse06_ev": 2.02, "below_conduction_edge_in_hse06_ev": 2.83}], "states_in_hse06": [{"charge": "0", "unpaired_electrons": 1, "carriers": "on or beside the defect", "lowest_of_the_charges_tried_at_fermi_levels": "below 1.38 eV", "formation_energy_in_r2scan_ev": 1.38, "bonds_of_the_added_Ce": "O at 2.02, O at 2.20, O at 2.20, O at 2.23, O at 2.24, O at 2.44, O at 3.13 Å", "atoms_with_most_spin": [{"atom": "O61", "spin": 0.72, "from_the_added_atom_angstrom": 2.4, "bonds": "Ta at 1.94, Ce at 2.44 Å"}, {"atom": "O50", "spin": 0.29, "from_the_added_atom_angstrom": 3.2, "bonds": "Ta at 1.96, Ta at 1.97 Å"}], "other_minima": [{"uncorrected_energy_over_this_in_hse06_ev": 0.74, "unpaired_electrons": 1}, {"uncorrected_energy_over_this_in_hse06_ev": 0.78, "unpaired_electrons": 1}], "unpaired_electrons_tried_in_either_method": [1], "starts": {"HSE06": 3, "r²SCAN": 9}, "largest_force_ev_per_angstrom": 0.033, "relaxed_positions_of_atoms_that_moved_over_0.15_angstrom": {"O2": [5.29, 2.91, 1.57], "O8": [10.76, 0.99, 4.31], "O16": [1.69, 1.46, 1.7], "O25": [9.85, 3.67, 2.72], "O30": [2.75, 4.08, 2.23], "O44": [3.47, 2.34, -0.1], "O48": [7.93, 2.1, 1.31], "O50": [0.58, 5.64, 2.24], "O58": [0.96, 3.48, 4.37], "O61": [-0.04, 4.05, 0.88], "O65": [10.43, 6.67, 0.25], "O67": [2.0, 7.77, 2.84], "O73": [2.61, 10.28, 3.93], "O75": [2.48, 3.34, 6.38], "Ta77": [3.44, 2.41, 1.88], "Ta87": [9.7, 8.38, -0.09], "Ta93": [10.18, 5.1, 1.29], "Ta96": [2.4, 5.9, 2.96]}}, {"charge": "−1", "unpaired_electrons": 0, "lowest_of_the_charges_tried_at_fermi_levels": "above 1.38 eV and below 3.39 eV", "formation_energy_in_r2scan_ev": 2.06, "correction_included_in_hse06_ev": -0.01, "bonds_of_the_added_Ce": "O at 2.05, O at 2.20, O at 2.22, O at 2.22, O at 2.23, O at 2.32 Å", "unpaired_electrons_tried_in_either_method": [0], "starts": {"HSE06": 1, "r²SCAN": 8}, "largest_force_ev_per_angstrom": 0.036, "relaxed_positions_of_atoms_that_moved_over_0.15_angstrom": {"O8": [10.73, 0.98, 4.3], "O16": [1.72, 1.5, 1.69], "O25": [9.88, 3.67, 2.75], "O30": [2.72, 4.18, 2.2], "O44": [3.45, 2.35, -0.13], "O54": [10.32, 0.6, 1.53], "O58": [0.96, 3.5, 4.34], "O61": [-0.11, 3.88, 0.92]}}, {"charge": "−2", "unpaired_electrons": 1, "carriers": "on or beside the defect", "lowest_of_the_charges_tried_at_fermi_levels": "above 3.39 eV", "formation_energy_in_r2scan_ev": 5.0, "correction_included_in_hse06_ev": 0.09, "bonds_of_the_added_Ce": "O at 2.27, O at 2.29, O at 2.31, O at 2.32, O at 2.33, O at 2.50, O at 3.10 Å", "atoms_with_most_spin": [{"atom": "Ce105", "spin": 0.99}], "unpaired_electrons_tried_in_either_method": [1], "starts": {"HSE06": 1, "r²SCAN": 7}, "largest_force_ev_per_angstrom": 0.032, "relaxed_positions_of_atoms_that_moved_over_0.15_angstrom": {"O2": [5.33, 2.86, 1.5], "O7": [4.18, 5.54, 6.44], "O8": [10.82, 1.05, 4.47], "O15": [0.56, 10.28, 2.2], "O16": [1.78, 1.38, 1.56], "O20": [3.12, 7.46, 8.2], "O21": [9.1, 6.06, 2.9], "O23": [9.96, 3.58, 9.32], "O25": [9.9, 3.72, 2.73], "O30": [2.76, 4.08, 2.09], "O40": [9.41, 7.7, 5.3], "O41": [2.06, 5.99, 5.03], "O43": [1.52, 5.8, 7.35], "O44": [3.51, 2.35, -0.21], "O48": [7.98, 2.04, 1.37], "O52": [4.09, 6.27, 3.15], "O54": [10.35, 0.56, 1.52], "O57": [1.36, 8.28, 5.77], "O58": [1.21, 4.07, 4.14], "O61": [-0.11, 3.89, 0.8], "O62": [6.94, 7.56, 3.65], "O67": [2.04, 7.75, 3.09], "Ta77": [3.45, 2.39, 1.78], "Ta82": [5.14, 7.89, 3.5], "Ta90": [2.99, 7.11, 6.36], "Ta92": [0.85, 4.54, 5.98], "Ta96": [2.22, 5.7, 3.15], "Ce105": [0.2, 2.5, 2.84]}}]}